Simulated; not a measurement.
{"formula": "Sc4TiAu5", "space_group": "P4/mmm", "property": "magnetic moments under pressure", "method": {"name": "r²SCAN, from cells of slightly less and more volume with the shape and atoms relaxed, at 0 K", "program": "dft", "known_error": "In our tests of r²SCAN on three strongly magnetic metals, the net moment's fall with pressure was within 12% of the measured one in two of them, but three times too small in YFe₂, and in 29 crystals whose d ln m/d ln V was 1 or more, another meta-GGA found no magnetic order in half, and typically differed by a factor of two in the rest."}, "notes": ["The values leave out spin–orbit coupling.", "The remaining notes are on the crystal's structure and ground state.", "r²SCAN can give a metal moments that are too large, or that the real one lacks, and can choose the wrong order."], "caution": "The crystal's structure or ground state is in some doubt; see the notes after the results.", "values": {"log_moment_slope_with_log_volume": 0.82, "hydrostatic_bulk_modulus_GPa": 120}, "structure": {"cell": {"a": 3.379, "c": 16.598}, "sites": [["Sc", "2g", 0, 0, 0.1932], ["Sc", "2g", 0, 0, 0.3979], ["Ti", "1a", 0, 0, 0], ["Au", "1d", 0.5, 0.5, 0.5], ["Au", "2h", 0.5, 0.5, 0.0946], ["Au", "2h", 0.5, 0.5, 0.2964]], "relaxed_in": "r²SCAN", "starting_structure": "a calculated one from the Alexandria database"}, "ground_state": {"method": "r²SCAN", "program": "dft", "energy_above_hull_meV_per_atom": 42, "magnetic_order": "ferromagnetic", "kind_of_order_is_decided_in_this_method": false}, "notes_on_the_results": {"notes": ["With 2% less and more volume (steps of 0.02 in ln V), and the shape and atoms relaxed, in the same magnetic order, the pressure changes by +2.51 and −2.28 GPa, which is a bulk modulus of 120 GPa. Each 1% of volume changes a by 0.35% and c by 0.31%.", "The integral of the spin density's size, which is 0.16 μB per atom, changes by −1.50% when squeezed and by +1.78% when stretched, so d ln m/d ln V is 0.82. The net moment changes by −0.023 and +0.028 μB per formula unit.", "The remaining notes are on the crystal's structure and ground state.", "The magnetic order is undecided, since the lowest states are too close to rank with confidence."]}, "run_times": {"this_property": ["r²SCAN relaxation in a fixed cell, 5 runs (10 atoms, 484 k-points, spin-polarised): from 28 s (1 step) to 88 s (3 steps) on 16 vCPUs (Intel Xeon), summing to 4.0 min."]}}